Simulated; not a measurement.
{"formula": "K3Ni(CO3)(PO4)", "space_group": "Pmmn", "property": "electric field gradients and quadrupole couplings", "method": {"name": "r²SCAN+U (U = 2.4 eV on Ni)", "program": "our DFT code", "known_error": "In our tests on 74 crystals, none a known magnet or with a U, 83 quadrupole couplings lay typically 10% from the measured ones, but small ones can be far off, and in four salts with nearly degenerate d orbitals Fe's Mössbauer splittings were mostly 1.6 to 3 times too large."}, "notes": ["The gradients are for atoms at rest. Vzz is the tensor's principal value of largest size. A coupling is the size of eQVzz/h, for the isotope's tabulated quadrupole moment Q (Stone, IAEA, INDC(NDS)-0833, 2021). A site's number counts its element's sites in the structure's order.", "The gradient at Ni is less sure than the known error says. In our repeats of gradients over 0.3 × 10²¹ V/m² that passed our other checks, our DFT code's and VASP's sizes differed by over a quarter at 17 of 48 sites of Ni and 12 of 44 of Ir, against 4% of all others.", "The gradients are those of the magnetic state, whose order, uneven filling of the orbitals or slight distortion can give a site a gradient or an asymmetry that the structure's symmetry forbids. Where it makes a site's atoms differ, the largest is given. An NQR line leaves out the hyperfine field of that order, which would split it.", "The remaining notes are on the crystal's structure and ground state.", "In our tests on oxides of divalent Mn or Ni, the gap in r²SCAN with a U was mostly too narrow, by up to 1.8 eV.", "r²SCAN+U can choose the wrong magnetic order, or give one to a crystal that really has none."], "caution": "Some of these results are doubtful; see the notes after them.", "values": {"sites": {"K1": {"Vzz_1e21_V_per_m2": 4.28, "asymmetry": 0.46, "Vzz_axis": "along b", "isotope": "39K", "quadrupole_coupling_size_MHz": 6.24, "highest_NQR_line_MHz": 3.23}, "K2": {"Vzz_1e21_V_per_m2": 2.7, "asymmetry": 0.7, "Vzz_axis": "along b", "isotope": "39K", "quadrupole_coupling_size_MHz": 3.94, "highest_NQR_line_MHz": 2.12}, "Ni": {"Vzz_1e21_V_per_m2": 1.12, "asymmetry": 0.18, "isotope": "61Ni", "quadrupole_coupling_size_MHz": 4.4, "highest_NQR_line_MHz": 2.21}, "C": {"Vzz_1e21_V_per_m2": 2.85, "asymmetry": 0.17}, "P": {"Vzz_1e21_V_per_m2": -0.84, "asymmetry": 0.17}, "O1": {"Vzz_1e21_V_per_m2": -12.3, "asymmetry": 0.92, "isotope": "17O", "quadrupole_coupling_size_MHz": 7.61, "highest_NQR_line_MHz": 2.04}, "O2": {"Vzz_1e21_V_per_m2": 9.06, "asymmetry": 0.19, "isotope": "17O", "quadrupole_coupling_size_MHz": 5.61, "highest_NQR_line_MHz": 1.67}, "O3": {"Vzz_1e21_V_per_m2": 10.4, "asymmetry": 0.18, "isotope": "17O", "quadrupole_coupling_size_MHz": 6.45, "highest_NQR_line_MHz": 1.92}, "O4": {"Vzz_1e21_V_per_m2": 11.6, "asymmetry": 0.52, "isotope": "17O", "quadrupole_coupling_size_MHz": 7.16, "highest_NQR_line_MHz": 2.05}}}, "structure": {"origin_choice": 2, "cell": {"a": 5.568, "b": 6.727, "c": 9.433}, "sites": [["K", "2a", 0.25, 0.25, 0.0685], ["K", "4e", 0.25, 0.5107, 0.7011], ["Ni", "2b", 0.25, 0.75, 0.3451], ["C", "2b", 0.25, 0.75, 0.0815], ["P", "2a", 0.25, 0.25, 0.4184], ["O", "2b", 0.25, 0.75, 0.9464], ["O", "4e", 0.25, 0.0645, 0.3217], ["O", "4f", 0.0229, 0.25, 0.5114], ["O", "4f", 0.552, 0.25, 0.8457]], "relaxed_in": "r²SCAN+U (U = 2.4 eV on Ni)", "starting_structure": "a calculated one from the Alexandria database"}, "ground_state": {"method": "r²SCAN+U", "program": "our DFT code", "energy_above_hull_meV_per_atom": 0, "magnetic_order": "antiferromagnetic"}, "notes_on_the_results": {"notes": ["Where the asymmetry is near 1, Vzz's sign and axis say little."]}, "run_times": {"this_property": ["Our DFT code, r²SCAN+U single point with electric field gradients (52 atoms, 60 k-points, spin-polarised): 61 s on 16 vCPUs (Intel Xeon)."]}}